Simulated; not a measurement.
{"material": "PbI₂ on HfNI", "family": "stacked monolayers of unlike semiconductors", "design": {"first": "HfNI", "second": "PbI2"}, "what": "The band offsets of one monolayer on another. The barrier for an electron is the second sheet's conduction edge less the first's, and for a hole the first's valence edge less the second's. Where a sheet's two faces are of different elements, the one named last faces the other sheet. A polar sheet's free structure may be given either way up. No sheet's stability was tested. Structures are Cartesian, in Å.", "method": "The programs are VASP 6.6.1 (our patched build r9) and our DFT code, both without spin polarisation. Each free sheet is relaxed in r²SCAN+rVV10 in VASP, within its structure type, after a rough relaxation in PBEsol. Its band edges against the vacuum are from HSE06 in VASP, plus a shift by spin–orbit coupling. Its r²SCAN edges, which are given for comparison, are also VASP's, without the coupling. For HfNI, the spin–orbit shift is from r²SCAN in VASP. For PbI₂, the spin–orbit shift is the difference between HSE06's bands with and without the coupling, in our DFT code. That sheet's bands are then interpolated onto a finer k-mesh, with the help of r²SCAN's bands with the coupling, also from our DFT code. A slightly strained common cell gives the spacing, the binding and the dipole that joining makes, which is added to the offsets. The stack is relaxed in r²SCAN+rVV10 in VASP, with no dipole correction, and then in our DFT code, with a dipole correction, to forces of 0.03 eV/Å. Its binding and dipole are from single points in r²SCAN+rVV10 in our DFT code, with a dipole correction and without spin–orbit coupling. The common cell stands for a twisted or incommensurate stack, on which the spacing and binding depend. The sheets' mixing of states and screening of each other are left out, as are excitons, and an alloy is one ordered cell. The check against measurements used only VASP, with spin–orbit shifts from r²SCAN, so the steps in our DFT code are untested against measurement.", "check_against_measurements": {"summary": "No barrier for electrons was scored against a measurement in this family. Five between dichalcogenides of Mo, W or Pt were missed by 0.07 eV on average (Baranowski 2017, Li 2021, Catanzaro 2023, Zhao 2024, Zhang 2025). The one that was found for another sheet, from MoS₂ into BN, is converted from two measurements for holes that disagree (Xing 2020, Huberich 2026), and the calculation is 1.3 eV under their mean. The barrier for holes failed its check, mostly through doubtful measurements that it missed by up to 2.8 eV, as from WSe₂ into SnS₂ (Zribi 2019). It was 0.4 to 0.5 eV too small into BN from three dichalcogenides (Ulstrup 2019, Sushko 2020, Magorrian 2022), and 0.4 too large from MoSe₂ into PbI₂ (Xiao 2020). From WS₂ into GaS it is 0.97 eV, against 0.58 for stoichiometric GaS and 0.92 for a sulphur-poor film (Lu 2021). The least change below is a guess from those misses. No binding energy was checked.", "properties": {"barrier for electrons": {"bar": "unchecked", "least_change_taken_as_resolved": "0.6 eV"}}, "failed": {"barrier for holes": "an error in a change of 1.12 eV, against a bar of 0.35 and 1.07 for predicting no change, mostly through three doubtful measurements among nine"}}, "caution": "Some of these results are doubtful; see the notes after them.", "first": {"name": "HfNI", "formula": "HfNI", "structure_type": "like β-ZrNCl", "edges_against_the_facing_vacuum_eV": {"r2SCAN": {"valence": -5.295, "conduction": -4.023}, "HSE06": {"valence": -5.589, "conduction": -3.805}, "HSE06_with_spin_orbit_shift": {"valence": -5.179, "conduction": -3.813}}, "edges_in_this_cell's_zone": ["Γ", "K"], "gap_eV": 1.367, "least_direct_gap_eV": 2.448, "vacuum_rise_from_far_to_facing_side_eV": 0.0, "before_relaxing": {"symbols": ["I", "Hf", "N", "N", "Hf", "I"], "cell": [[3.62, 0.0, 0.0], [-1.81, 3.135012, 0.0], [0.0, 0.0, 21.151908]], "positions": [[1.81, 1.045004, 7.0], [0.0, 0.0, 9.275954], [-0.0, 2.090008, 9.725954], [0.0, 0.0, 11.425954], [-0.0, 2.090008, 11.875954], [1.81, 1.045004, 14.151908]]}, "relaxed": {"symbols": ["I", "Hf", "N", "N", "Hf", "I"], "cell": [[3.686929, 0.0, 0.0], [-1.843465, 3.192975, 0.0], [0.0, 0.0, 20.91939]], "positions": [[1.843465, 1.064325, 7.0], [0.0, -0.0, 9.194117], [0.0, 2.12865, 9.592948], [0.0, -0.0, 11.326442], [0.0, 2.12865, 11.725273], [1.843465, 1.064325, 13.91939]]}}, "second": {"name": "PbI2", "formula": "PbI2", "structure_type": "octahedra, like CdI₂", "edges_against_the_facing_vacuum_eV": {"r2SCAN": {"valence": -6.648, "conduction": -3.652}, "HSE06": {"valence": -6.923, "conduction": -3.611}, "HSE06_with_spin_orbit_shift": {"valence": -6.747, "conduction": -4.297}}, "edges_in_this_cell's_zone": ["0.29 Å⁻¹ from Γ", "Γ"], "gap_eV": 2.45, "least_direct_gap_eV": 2.702, "vacuum_rise_from_far_to_facing_side_eV": 0.0, "before_relaxing": {"symbols": ["I", "Pb", "I"], "cell": [[4.4902, 0.0, 0.0], [-2.2451, 3.888627, 0.0], [0.0, 0.0, 17.543427]], "positions": [[0.0, 2.592418, 7.0], [0.0, 0.0, 8.771713], [2.2451, 1.296209, 10.543427]]}, "relaxed": {"symbols": ["I", "Pb", "I"], "cell": [[4.564774, 0.0, 0.0], [-2.282387, 3.95321, 0.0], [0.0, 0.0, 17.767776]], "positions": [[-0.0, 2.635473, 7.0], [-0.0, 0.0, 8.883888], [2.282387, 1.317737, 10.767776]]}}, "alignment": "type II, with electrons in PbI₂ and holes in HfNI, 0.89 eV apart", "barriers_from_first_into_second_eV": {"electron": -0.472, "hole": 1.555}, "stack": {"principal_strains": [[0.0152, 0.0152], [-0.0145, -0.0145]], "spacing_A": 3.75, "rigid_binding_meV_per_A2": 11.44, "rise_of_second_sheet_by_the_dipole_eV": 0.012, "before_relaxing": {"symbols": ["I", "Hf", "N", "N", "Hf", "I", "I", "Hf", "N", "N", "Hf", "I", "I", "Hf", "N", "N", "Hf", "I", "I", "Hf", "N", "N", "Hf", "I", "I", "Hf", "N", "N", "Hf", "I", "I", "Hf", "N", "N", "Hf", "I", "I", "Hf", "N", "N", "Hf", "I", "I", "Hf", "N", "N", "Hf", "I", "I", "Hf", "N", "N", "Hf", "I", "I", "Hf", "N", "N", "Hf", "I", "I", "Hf", "N", "N", "Hf", "I", "I", "Hf", "N", "N", "Hf", "I", "I", "Hf", "N", "N", "Hf", "I", "I", "Pb", "I", "I", "Pb", "I", "I", "Pb", "I", "I", "Pb", "I", "I", "Pb", "I", "I", "Pb", "I", "I", "Pb", "I", "I", "Pb", "I", "I", "Pb", "I"], "cell": [[13.495356, 0.0, 0.0], [-6.747679, 11.687322, 0.0], [0.0, 0.0, 28.359166]], "positions": [[1.557155, 9.289922, 7.0], [3.114312, 10.788297, 9.194117], [3.633364, 8.690573, 9.592948], [3.114312, 10.788297, 11.326442], [3.633364, 8.690573, 11.725273], [1.557155, 9.289922, 13.91939], [4.152416, 6.592848, 7.0], [5.709573, 8.091223, 9.194117], [6.228625, 5.993498, 9.592948], [5.709573, 8.091223, 11.326442], [6.228625, 5.993498, 11.725273], [4.152416, 6.592848, 13.91939], [6.747677, 3.895774, 7.0], [8.304834, 5.394149, 9.194117], [8.823886, 3.296424, 9.592948], [8.304834, 5.394149, 11.326442], [8.823886, 3.296424, 11.725273], [6.747677, 3.895774, 13.91939], [9.342938, 1.1987, 7.0], [10.900095, 2.697074, 9.194117], [11.419147, 0.59935, 9.592948], [10.900095, 2.697074, 11.326442], [11.419147, 0.59935, 11.725273], [9.342938, 1.1987, 13.91939], [-2.07621, 8.390898, 7.0], [-0.519053, 9.889272, 9.194117], [-1e-06, 7.791548, 9.592948], [-0.519053, 9.889272, 11.326442], [-1e-06, 7.791548, 11.725273], [-2.07621, 8.390898, 13.91939], [0.519051, 5.693823, 7.0], [2.076208, 7.192198, 9.194117], [2.59526, 5.094474, 9.592948], [2.076208, 7.192198, 11.326442], [2.59526, 5.094474, 11.725273], [0.519051, 5.693823, 13.91939], [3.114312, 2.996749, 7.0], [4.671469, 4.495124, 9.194117], [5.190521, 2.397399, 9.592948], [4.671469, 4.495124, 11.326442], [5.190521, 2.397399, 11.725273], [3.114312, 2.996749, 13.91939], [5.709573, 0.299675, 7.0], [7.26673, 1.79805, 9.194117], [1.038103, 11.387647, 9.592948], [7.26673, 1.79805, 11.326442], [1.038103, 11.387647, 11.725273], [5.709573, 0.299675, 13.91939], [7.785781, 7.491873, 7.0], [-4.152418, 8.990248, 9.194117], [-3.633366, 6.892523, 9.592948], [-4.152418, 8.990248, 11.326442], [-3.633366, 6.892523, 11.725273], [7.785781, 7.491873, 13.91939], [10.381042, 4.794799, 7.0], [-1.557157, 6.293173, 9.194117], [-1.038105, 4.195449, 9.592948], [-1.557157, 6.293173, 11.326442], [-1.038105, 4.195449, 11.725273], [10.381042, 4.794799, 13.91939], [-0.519053, 2.097724, 7.0], [1.038104, 3.596099, 9.194117], [1.557156, 1.498375, 9.592948], [1.038104, 3.596099, 11.326442], [1.557156, 1.498375, 11.725273], [-0.519053, 2.097724, 13.91939], [-4.671471, 11.087972, 7.0], [3.633365, 0.899025, 9.194117], [-2.595262, 10.488622, 9.592948], [3.633365, 0.899025, 11.326442], [-2.595262, 10.488622, 11.725273], [-4.671471, 11.087972, 13.91939], [5.19052, 10.188947, 7.0], [0.0, 0.0, 9.194117], [7.266729, 9.589597, 9.592948], [0.0, 0.0, 11.326442], [7.266729, 9.589597, 11.725273], [5.19052, 10.188947, 13.91939], [-1.939227, 6.662957, 21.359166], [-4.188453, 7.961548, 19.475278], [9.306904, 5.364365, 17.59139], [2.559225, 6.662957, 21.359166], [0.309999, 7.961548, 19.475278], [0.31, 5.364365, 17.59139], [7.057677, 6.662957, 21.359166], [4.808451, 7.961548, 19.475278], [4.808452, 5.364365, 17.59139], [0.309999, 2.767183, 21.359166], [-1.939226, 4.065774, 19.475278], [11.55613, 1.468591, 17.59139], [4.808451, 2.767183, 21.359166], [2.559226, 4.065774, 19.475278], [2.559226, 1.468591, 17.59139], [9.306903, 2.767183, 21.359166], [7.057677, 4.065774, 19.475278], [7.057678, 1.468591, 17.59139], [-4.188453, 10.558731, 21.359166], [0.31, 0.17, 19.475278], [7.057677, 9.260139, 17.59139], [0.309999, 10.558731, 21.359166], [4.808452, 0.17, 19.475278], [-1.939227, 9.260139, 17.59139], [4.808451, 10.558731, 21.359166], [9.306904, 0.17, 19.475278], [2.559225, 9.260139, 17.59139]]}, "relaxed": {"symbols": ["I", "Hf", "N", "N", "Hf", "I", "I", "Hf", "N", "N", "Hf", "I", "I", "Hf", "N", "N", "Hf", "I", "I", "Hf", "N", "N", "Hf", "I", "I", "Hf", "N", "N", "Hf", "I", "I", "Hf", "N", "N", "Hf", "I", "I", "Hf", "N", "N", "Hf", "I", "I", "Hf", "N", "N", "Hf", "I", "I", "Hf", "N", "N", "Hf", "I", "I", "Hf", "N", "N", "Hf", "I", "I", "Hf", "N", "N", "Hf", "I", "I", "Hf", "N", "N", "Hf", "I", "I", "Hf", "N", "N", "Hf", "I", "I", "Pb", "I", "I", "Pb", "I", "I", "Pb", "I", "I", "Pb", "I", "I", "Pb", "I", "I", "Pb", "I", "I", "Pb", "I", "I", "Pb", "I", "I", "Pb", "I"], "cell": [[13.495356, 0.0, 0.0], [-6.747679, 11.687322, 0.0], [0.0, 0.0, 28.492909]], "positions": [[1.549976, 9.270134, 7.012716], [3.106805, 10.767932, 9.193544], [3.627998, 8.672034, 9.579306], [3.105383, 10.768792, 11.302324], [3.623859, 8.670676, 11.686965], [1.533024, 9.267, 13.849542], [4.146612, 6.570872, 7.014158], [5.702865, 8.070891, 9.194528], [6.221919, 5.973142, 9.583936], [5.702338, 8.07104, 11.303897], [6.221104, 5.972389, 11.692531], [4.13663, 6.583823, 13.86132], [6.739564, 3.873103, 7.017356], [8.29545, 5.370815, 9.194194], [8.815301, 3.272371, 9.584533], [8.296197, 5.369266, 11.303368], [8.816677, 3.272505, 11.692743], [6.741775, 3.875742, 13.883882], [9.334471, 1.17679, 7.016658], [10.891736, 2.671589, 9.19273], [11.41275, 0.57537, 9.583692], [10.89236, 2.67094, 11.300917], [11.411665, 0.576759, 11.692853], [9.334499, 1.174097, 13.880089], [-2.086626, 8.370115, 7.012323], [-0.529777, 9.86966, 9.189417], [-0.009432, 7.770949, 9.57174], [-0.531597, 9.86965, 11.295765], [-0.009927, 7.769203, 11.676363], [-2.08746, 8.35346, 13.847764], [0.511339, 5.670555, 7.010315], [2.070098, 7.172169, 9.18598], [2.590128, 5.07252, 9.575763], [2.069652, 7.173437, 11.290314], [2.588627, 5.074908, 11.681642], [0.514786, 5.677018, 13.830888], [3.107797, 2.972901, 7.015007], [4.666106, 4.473382, 9.193402], [5.182598, 2.375592, 9.585325], [4.6669, 4.474847, 11.302143], [5.182493, 2.376329, 11.693766], [3.110402, 2.987521, 13.866681], [5.701216, 0.278978, 7.016469], [7.258069, 1.776323, 9.196332], [1.029358, 11.36714, 9.582174], [7.257368, 1.776058, 11.306746], [1.027364, 11.365625, 11.689976], [5.693434, 0.271785, 13.877119], [7.776372, 7.469945, 7.015726], [-4.163672, 8.968533, 9.193224], [-3.644989, 6.870148, 9.578455], [-4.164142, 8.967255, 11.301765], [-3.641709, 6.867593, 11.685507], [7.778868, 7.463141, 13.877155], [10.370509, 4.771165, 7.01409], [-1.567266, 6.269572, 9.185338], [-1.045647, 4.169221, 9.575031], [-1.567074, 6.268159, 11.28927], [-1.043852, 4.171835, 11.680846], [10.386677, 4.764093, 13.857471], [-0.52721, 2.073139, 7.014307], [1.032089, 3.571331, 9.188531], [1.549726, 1.473086, 9.582058], [1.033914, 3.571972, 11.294308], [1.55072, 1.476574, 11.690634], [-0.513818, 2.080762, 13.865899], [-4.680362, 11.065638, 7.015758], [3.624751, 0.876828, 9.194896], [-2.607651, 10.467296, 9.58133], [3.625461, 0.877404, 11.304526], [-2.60557, 10.465433, 11.689547], [-4.678302, 11.061883, 13.881383], [5.183247, 10.167431, 7.015652], [-0.007717, -0.023515, 9.195461], [7.25754, 9.568271, 9.584528], [-0.007187, -0.02326, 11.30552], [7.258125, 9.567257, 11.694524], [5.176544, 10.170512, 13.880862], [-1.918755, 6.734306, 21.445524], [-4.163922, 8.04537, 19.521929], [9.302931, 5.448497, 17.62059], [2.604902, 6.723489, 21.445974], [0.345072, 8.034622, 19.558063], [0.317384, 5.418236, 17.669919], [7.111774, 6.732114, 21.450902], [4.855683, 8.009537, 19.519511], [4.839733, 5.384482, 17.6156], [0.313707, 2.817896, 21.440612], [-1.943403, 4.123855, 19.549215], [11.542663, 1.538134, 17.600959], [4.832991, 2.844496, 21.477823], [2.585135, 4.111163, 19.547852], [2.578348, 1.52289, 17.60081], [9.322292, 2.808333, 21.473213], [7.08335, 4.1229, 19.54713], [7.09171, 1.543991, 17.599659], [-4.178049, 10.649584, 21.432642], [0.320439, 0.230821, 19.498283], [7.088588, 9.324923, 17.57764], [0.322881, 10.63094, 21.462604], [4.83695, 0.256513, 19.537261], [-1.886584, 9.363811, 17.632816], [4.835362, 10.603635, 21.430201], [9.325057, 0.231325, 19.532664], [2.615332, 9.313328, 17.627551]]}}, "notes_on_the_results": {"warnings": ["One barrier is too near zero for this method to settle the type of alignment."]}, "run_times": ["HSE06 bands of a free sheet in our DFT code, on 12×12 k-points (3 atoms): 80 s on 16 vCPUs (Intel Xeon).", "HSE06 bands of a free sheet with spin–orbit coupling in our DFT code, on 12×12 k-points (3 atoms): 552 s on 16 vCPUs (Intel Xeon).", "r²SCAN bands of a free sheet with spin–orbit coupling in our DFT code, on 24×24 k-points (3 atoms): 36 s on 16 vCPUs (Intel Xeon).", "relaxation in r²SCAN+rVV10, in our DFT code (105 atoms): 339 s on 16 vCPUs (Intel Xeon).", "single point in r²SCAN+rVV10, in our DFT code, 3 runs (27 to 105 atoms): 33 to 204 s each on 16 vCPUs (AMD EPYC, Intel Xeon)."]}